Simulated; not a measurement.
{"formula": "K2Cd2SeS2", "space_group": "C2/m", "property": "spin–orbit splittings at the band edges", "method": {"name": "r²SCAN with spin–orbit coupling", "program": "dft", "known_error": "In our tests on 11 semiconductors with no atom heavier than tellurium, r²SCAN's split-off energies were typically 5% under the measured ones (in Carrier and Wei, arXiv:cond-mat/0403409), while its gaps are usually too narrow, and its spin splittings have had only one test against measurement (Sakano et al., arXiv:1205.3005)."}, "notes": ["The bands, and so the gap, were made self-consistent with spin–orbit coupling, with no atom moved.", "The crystal has an inversion, which with time reversal keeps every level twofold, so no band's spins are split.", "Coordinates of k are in the reciprocal axes of the conventional cell.", "The remaining notes are on the crystal's structure and ground state.", "The gap in r²SCAN+rVV10 is typically 20 to 30% too narrow, by our tests."], "values": {"r²SCAN_gap_without_the_coupling_eV": 1.28, "r²SCAN_gap_with_the_coupling_eV": 1.27, "valence_top_at": "zone-boundary point k = (0, 0, 0.5)", "conduction_bottom_at": "Γ", "valence_spin_splitting_meV": 0, "valence_spin_splitting_coefficient_α_eV_Å": 0, "conduction_spin_splitting_meV": 0, "conduction_spin_splitting_coefficient_α_eV_Å": 0}, "structure": {"cell": {"a": 13.958, "b": 4.124, "c": 8.219, "beta": 122.86}, "sites": [["K", "4i", 0.4507, 0, 0.245], ["Cd", "4i", 0.201, 0, 0.3113], ["Se", "2a", 0, 0, 0], ["S", "4i", 0.1711, 0, 0.6065]], "relaxed_in": "r²SCAN+rVV10", "starting_structure": "a calculated one from the Alexandria database"}, "ground_state": {"method": "r²SCAN+rVV10", "program": "dft", "energy_above_hull_meV_per_atom": 53, "magnetic_order": "none"}, "notes_on_the_results": {"notes": ["Without the coupling, neither edge is a threefold level that lies clear of the other bands, so no split-off energy is given."]}, "run_times": {"this_property": ["r²SCAN single point, 2 runs (7 atoms): 8 s (48 k-points) and 20 s (225 k-points) on 4 vCPUs (Intel Xeon).", "r²SCAN single point with band energies, 2 runs (7 atoms, 48 k-points): 12 s (bands at 21 k-points) and 23 s (bands at 93 k-points) on 4 vCPUs (Intel Xeon).", "r²SCAN+SOC single point with band energies (7 atoms, 48 k-points, with a search for the band edges over many further k-points): 16 s on 16 vCPUs (Intel Xeon).", "Together these used 8.5 vCPU-minutes."]}}